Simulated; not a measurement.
{"formula": "CaMg(TeO3)2", "space_group": "C2/c", "property": "infrared spectrum", "method": {"name": "r²SCAN, from the harmonic vibrations at Γ and the Born charges", "program": "dft", "known_error": "In our tests of r²SCAN on 200 measured infrared and Raman lines of 41 crystals, half of the frequencies were within 1.6% and nine in ten within 7%, soft ones worst, but no intensity was compared with a measurement."}, "notes": ["By symmetry, the optical modes are 14Ag + 16Bg, seen in Raman spectra alone; and 13Au + 14Bu, seen in infrared spectra alone.", "Only a few kinds of bond are examined in naming a mode's motion, so it may also stretch others.", "The lines are at their harmonic, transverse frequencies. Stability away from Γ wasn't calculated. Intensities are areas, averaged over directions and for a mole of the formula as it's written. A relative one has the largest as 100, and is null where symmetry forbids the line. Brackets give the direction of the field that is absorbed. Only the main shares of the kinetic energy are given.", "The values leave out spin–orbit coupling.", "The remaining notes are on the crystal's structure and ground state.", "The gap in r²SCAN is typically 20 to 30% too narrow, by our tests."], "values": {"infrared_active_lines": 27, "strongest_line_cm-1": 601, "its_intensity_km_per_mol": 1223, "total_intensity_km_per_mol": 5585, "highest_polar_longitudinal_frequency_cm-1": 863, "lines": [{"frequency_cm-1": 37, "symmetry": "Bu (⊥ b)", "relative_intensity": 0, "raman_active": false, "kinetic_energy": "Te 80%, O 18%"}, {"frequency_cm-1": 64, "symmetry": "Bg", "relative_intensity": null, "raman_active": true, "kinetic_energy": "Te 70%, O 27%"}, {"frequency_cm-1": 69, "symmetry": "Au (∥ b)", "relative_intensity": 0, "raman_active": false, "kinetic_energy": "Te 66%, O 33%"}, {"frequency_cm-1": 78, "symmetry": "Bg", "relative_intensity": null, "raman_active": true, "kinetic_energy": "Te 75%"}, {"frequency_cm-1": 86, "symmetry": "Bg", "relative_intensity": null, "raman_active": true, "kinetic_energy": "Te 68%, O 17%"}, {"frequency_cm-1": 91, "symmetry": "Ag", "relative_intensity": null, "raman_active": true, "kinetic_energy": "Te 64%, O 31%"}, {"frequency_cm-1": 94, "symmetry": "Ag", "relative_intensity": null, "raman_active": true, "kinetic_energy": "Te 75%, O 24%"}, {"frequency_cm-1": 99, "symmetry": "Bu (⊥ b)", "relative_intensity": 0, "raman_active": false, "kinetic_energy": "O 50%, Ca 41%"}, {"frequency_cm-1": 107, "symmetry": "Au (∥ b)", "relative_intensity": 0, "raman_active": false, "kinetic_energy": "Te 59%, O 27%"}, {"frequency_cm-1": 118, "symmetry": "Ag", "relative_intensity": null, "raman_active": true, "kinetic_energy": "Te 81%"}, {"frequency_cm-1": 130, "symmetry": "Bu (⊥ b)", "relative_intensity": 4, "raman_active": false, "kinetic_energy": "Ca 57%, O 33%"}, {"frequency_cm-1": 134, "symmetry": "Au (∥ b)", "relative_intensity": 2, "raman_active": false, "kinetic_energy": "O 79%"}, {"frequency_cm-1": 135, "symmetry": "Bg", "relative_intensity": null, "raman_active": true, "kinetic_energy": "O 51%, Ca 22%"}, {"frequency_cm-1": 139, "symmetry": "Bu (⊥ b)", "relative_intensity": 25, "raman_active": false, "kinetic_energy": "O 79%"}, {"frequency_cm-1": 149, "symmetry": "Bg", "relative_intensity": null, "raman_active": true, "kinetic_energy": "O 75%, Ca 19%"}, {"frequency_cm-1": 153, "symmetry": "Ag", "relative_intensity": null, "raman_active": true, "kinetic_energy": "O 63%, Mg 20%, Ca 16%"}, {"frequency_cm-1": 166, "symmetry": "Bu (⊥ b)", "relative_intensity": 8, "raman_active": false, "kinetic_energy": "O 60%, Mg 22%"}, {"frequency_cm-1": 168, "symmetry": "Au (∥ b)", "relative_intensity": 0, "raman_active": false, "kinetic_energy": "O 68%, Mg 16%, Te 16%"}, {"frequency_cm-1": 180, "symmetry": "Bg", "relative_intensity": null, "raman_active": true, "kinetic_energy": "Ca 85%"}, {"frequency_cm-1": 193, "symmetry": "Au (∥ b)", "relative_intensity": 2, "raman_active": false, "kinetic_energy": "O 61%, Te 26%"}, {"frequency_cm-1": 193, "symmetry": "Ag", "relative_intensity": null, "raman_active": true, "kinetic_energy": "O 71%, Ca 18%"}, {"frequency_cm-1": 197, "symmetry": "Bg", "relative_intensity": null, "raman_active": true, "kinetic_energy": "O 72%, Mg 15%"}, {"frequency_cm-1": 249, "symmetry": "Ag", "relative_intensity": null, "raman_active": true, "kinetic_energy": "O 70%, Te 18%"}, {"frequency_cm-1": 276, "symmetry": "Bg", "relative_intensity": null, "raman_active": true, "kinetic_energy": "O 72%, Mg 22%"}, {"frequency_cm-1": 286, "symmetry": "Bu (⊥ b)", "relative_intensity": 7, "raman_active": false, "kinetic_energy": "Mg 47%, Te 21%, Ca 18%"}, {"frequency_cm-1": 293, "symmetry": "Bu (⊥ b)", "relative_intensity": 33, "raman_active": false, "kinetic_energy": "O 81%"}, {"frequency_cm-1": 296, "symmetry": "Au (∥ b)", "relative_intensity": 8, "raman_active": false, "kinetic_energy": "O 58%, Ca 21%"}, {"frequency_cm-1": 302, "symmetry": "Ag", "relative_intensity": null, "raman_active": true, "kinetic_energy": "O 57%, Mg 20%, Ca 19%"}, {"frequency_cm-1": 313, "symmetry": "Bg", "relative_intensity": null, "raman_active": true, "kinetic_energy": "Ca 37%, O 33%, Mg 23%"}, {"frequency_cm-1": 322, "symmetry": "Bu (⊥ b)", "relative_intensity": 14, "raman_active": false, "kinetic_energy": "O 64%, Ca 31%"}, {"frequency_cm-1": 328, "symmetry": "Ag", "relative_intensity": null, "raman_active": true, "kinetic_energy": "O 66%, Ca 28%"}, {"frequency_cm-1": 331, "symmetry": "Au (∥ b)", "relative_intensity": 11, "raman_active": false, "kinetic_energy": "O 50%, Ca 37%"}, {"frequency_cm-1": 349, "symmetry": "Bg", "relative_intensity": null, "raman_active": true, "kinetic_energy": "O 55%, Mg 26%"}, {"frequency_cm-1": 360, "symmetry": "Au (∥ b)", "relative_intensity": 0, "raman_active": false, "kinetic_energy": "O 89%"}, {"frequency_cm-1": 360, "symmetry": "Ag", "relative_intensity": null, "raman_active": true, "kinetic_energy": "O 90%"}, {"frequency_cm-1": 365, "symmetry": "Bu (⊥ b)", "relative_intensity": 10, "raman_active": false, "kinetic_energy": "O 63%, Mg 32%"}, {"frequency_cm-1": 383, "symmetry": "Bg", "relative_intensity": null, "raman_active": true, "kinetic_energy": "O 87%"}, {"frequency_cm-1": 409, "symmetry": "Ag", "relative_intensity": null, "raman_active": true, "kinetic_energy": "O 86%"}, {"frequency_cm-1": 409, "symmetry": "Bu (⊥ b)", "relative_intensity": 17, "raman_active": false, "kinetic_energy": "O 75%"}, {"frequency_cm-1": 411, "symmetry": "Bg", "relative_intensity": null, "raman_active": true, "kinetic_energy": "O 82%"}, {"frequency_cm-1": 416, "symmetry": "Au (∥ b)", "relative_intensity": 4, "raman_active": false, "kinetic_energy": "O 91%"}, {"frequency_cm-1": 458, "symmetry": "Au (∥ b)", "relative_intensity": 29, "raman_active": false, "kinetic_energy": "Mg 48%, O 48%", "motion": "stretches Mg–O"}, {"frequency_cm-1": 459, "symmetry": "Bu (⊥ b)", "relative_intensity": 2, "raman_active": false, "kinetic_energy": "O 48%, Mg 46%", "motion": "stretches Mg–O"}, {"frequency_cm-1": 464, "symmetry": "Ag", "relative_intensity": null, "raman_active": true, "kinetic_energy": "O 55%, Mg 42%", "motion": "stretches Mg–O"}, {"frequency_cm-1": 481, "symmetry": "Bg", "relative_intensity": null, "raman_active": true, "kinetic_energy": "Mg 52%, O 40%", "motion": "stretches Mg–O"}, {"frequency_cm-1": 601, "symmetry": "Bu (⊥ b)", "relative_intensity": 100, "raman_active": false, "kinetic_energy": "O 89%", "motion": "stretches Te–O"}, {"frequency_cm-1": 625, "symmetry": "Bg", "relative_intensity": null, "raman_active": true, "kinetic_energy": "O 89%", "motion": "stretches Te–O"}, {"frequency_cm-1": 655, "symmetry": "Au (∥ b)", "relative_intensity": 18, "raman_active": false, "kinetic_energy": "O 90%", "motion": "stretches Te–O"}, {"frequency_cm-1": 655, "symmetry": "Ag", "relative_intensity": null, "raman_active": true, "kinetic_energy": "O 91%", "motion": "stretches Te–O"}, {"frequency_cm-1": 718, "symmetry": "Bg", "relative_intensity": null, "raman_active": true, "kinetic_energy": "O 90%", "motion": "stretches Te–O"}, {"frequency_cm-1": 728, "symmetry": "Bu (⊥ b)", "relative_intensity": 53, "raman_active": false, "kinetic_energy": "O 89%", "motion": "stretches Te–O"}, {"frequency_cm-1": 732, "symmetry": "Au (∥ b)", "relative_intensity": 50, "raman_active": false, "kinetic_energy": "O 91%", "motion": "stretches Te–O"}, {"frequency_cm-1": 736, "symmetry": "Ag", "relative_intensity": null, "raman_active": true, "kinetic_energy": "O 92%", "motion": "stretches Te–O"}, {"frequency_cm-1": 804, "symmetry": "Bu (⊥ b)", "relative_intensity": 53, "raman_active": false, "kinetic_energy": "O 91%", "motion": "stretches Te–O"}, {"frequency_cm-1": 806, "symmetry": "Bg", "relative_intensity": null, "raman_active": true, "kinetic_energy": "O 90%", "motion": "stretches Te–O"}, {"frequency_cm-1": 812, "symmetry": "Ag", "relative_intensity": null, "raman_active": true, "kinetic_energy": "O 92%", "motion": "stretches Te–O"}, {"frequency_cm-1": 831, "symmetry": "Au (∥ b)", "relative_intensity": 4, "raman_active": false, "kinetic_energy": "O 92%", "motion": "stretches Te–O"}]}, "structure": {"cell": {"a": 10.195, "b": 10.323, "c": 7.005, "beta": 116.17}, "sites": [["Ca", "4e", 0, 0.0597, 0.25], ["Mg", "4e", 0, 0.7418, 0.25], ["Te", "8f", 0.1951, 0.3622, 0.2709], ["O", "8f", 0.099, 0.1207, 0.6469], ["O", "8f", 0.1288, 0.367, 0.9789], ["O", "8f", 0.1912, 0.1829, 0.301]], "relaxed_in": "r²SCAN", "starting_structure": "a calculated one from the Alexandria database"}, "ground_state": {"method": "r²SCAN", "program": "dft", "energy_above_hull_meV_per_atom": 95, "magnetic_order": "none"}, "notes_on_the_results": {"notes": ["The Born charges, as means over directions and each element's atoms, are 2.51 for Ca, 2.10 for Mg, 2.99 for Te and −1.77 for O. A line's dipole needn't follow from the mean Born charges, since their principal values run from 1.66 to 2.43 for Mg, from 2.10 to 3.96 for Te and from −2.87 to −0.96 for O."]}, "run_times": {"this_property": ["r²SCAN DFPT Γ-point phonons, permittivity and Born charges with their ground state (20 atoms, 36 k-points, further k-points of its own for the field's response): 60 s on 16 vCPUs (Intel Xeon)."]}}